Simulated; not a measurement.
{"formula": "SrNi3P3", "space_group": "Pm-3n", "property": "orbital make-up of the electronic states", "method": {"name": "r²SCAN, with Löwdin's projections of the states", "program": "our DFT code", "known_error": "In our tests on 61 crystals, our DFT code and VASP agreed within 0.05 eV on a centre and 1 point on a share nine times in ten, but another choice of orbitals often changes a share by 10 to 60% of itself, and typically moves a centre by 0.1 eV, or by 0.3 for an early metal's d and 0.7 for a metal's p."}, "notes": ["Our DFT code projects the states on free atoms' orbitals, made orthogonal by Löwdin's method, and our own script averages over energy, so counts and shares are approximate.", "A shell's centre is the mean energy of the middle 80% of its filled states, over all its element's atoms, and its marks are the means around their 10% and 90% points. Its count includes its share of the bonds, so a formally empty shell has one too.", "Energies are from the Fermi level, and states are counted down to −12 eV, or −17 for P 3p. A shell may have gaps between its marks, so its centre is a mean and needn't be a level. Weight in a distant band can pull a mark far out, and the centre too.", "Densities of states are of both spins, and are converged to about 5%, except beside narrow peaks and in dips. Those at the Fermi level are averaged over about 0.1 eV, so beside a steep edge they take in its tail.", "The rest of the states lies in shells that aren't named, such as most elements' outer s, or in no orbital, as between the atoms. Most metals' empty p shells aren't projected on, so their neighbours' counts and shares take in part of that weight.", "The empty d shell of Sr is projected on for the shares, and not for the counts.", "The d shell of Sr is wide enough to take in part of the neighbours' states, so its weight at the Fermi level can be too high."], "structure": {"cell": {"a": 6.171}, "sites": [["Sr", "2a", 0, 0, 0], ["Ni", "6c", 0.25, 0, 0.5], ["P", "6d", 0.25, 0.5, 0]], "relaxed_in": "r²SCAN", "starting_structure": "a calculated one from the Alexandria database"}, "values": {"filled_shells": {"Ni 3d": {"electrons_per_atom": 8.8, "centre_eV": -2.51, "lower_mark_eV": -4.4, "upper_mark_eV": -1.0}, "P 3p": {"electrons_per_atom": 3.9, "centre_eV": -3.91, "lower_mark_eV": -6.0, "upper_mark_eV": -0.7}}, "states_at_the_fermi_level_per_eV_per_atom": 0.6, "mean_states_per_eV_per_atom_in_ranges_from_the_fermi_level": {"−1.5 to 0 eV": 0.73, "−0.3 to 0 eV": 0.81, "0 to 0.3 eV": 0.46, "0 to 1.5 eV": 0.42}, "shares_at_the_fermi_level_percent": {"Ni 3d": 47, "P 3p": 35, "Sr 4d": 6, "the rest": 12}, "states_at_the_fermi_level_per_eV_per_atom_of_its_element": {"Sr 4d": 0.23, "Ni 3d": 0.66, "P 3p": 0.48}}, "ground_state": {"method": "r²SCAN", "program": "our DFT code", "energy_above_hull_meV_per_atom": 97, "magnetic_order": "none"}, "notes_on_the_results": {"notes": ["Within 1.5 eV of the Fermi level the density of states, per eV and atom and averaged over about 0.1 eV, is highest (0.86) at −0.20 eV. It stays above half of that from −2.83 to +0.47 eV, which reaches beyond those 1.5 eV. Within 1.5 eV of the Fermi level it is lowest (0.36) at +1.00 eV."]}, "run_times": {"this_property": ["Our DFT code, r²SCAN single point with density of states, 2 runs (14 atoms, 6×6×6 k-mesh, 11×11×11 k-mesh for the density of states): 12 to 19 s each on 16 vCPUs (Intel Xeon).", "Of these, the runs added for the analysis of the shells (methods run: r²SCAN) used 3.2 vCPU-minutes.", "Of these, the runs added for the analysis of the Fermi level (methods run: r²SCAN) used 5.1 vCPU-minutes.", "A calculation may also rest on runs that weren't added for it."]}}